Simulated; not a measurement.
{"formula": "CsTl3U2Te6", "space_group": "C2/m", "property": "Bader charges", "method": {"name": "r²SCAN+rVV10, with Bader's analysis of the density", "program": "our DFT code", "known_error": "In our tests on over 100 crystals, our DFT code's and VASP's mean charges of an element differed by 0.01 e in the median, and by about 0.3 e at most, in perchlorates, where our DFT code's match a calculation with all the electrons."}, "notes": ["Sites are numbered by element in the order of the structure's list, and are given only where an element's atoms differ by 0.05 e or more.", "A Bader charge is not an oxidation state: in a salt it's usually smaller, and in an alloy it also counts how the atoms share the space.", "Our own script averages the atoms' charges, and gives any maximum of the density on a bond between two like atoms of a non-metal or metalloid to those atoms.", "The values leave out spin–orbit coupling.", "The remaining notes are on the crystal's structure and ground state.", "A partly filled 5f shell has several states in r²SCAN, and a calculation can end in one that is up to 0.1 eV per atom above the lowest, with another gap and another ranking of the magnetic orders.", "The ground state's moments on uranium are the spins alone, without the orbital moments that spin–orbit coupling brings. The real moments on uranium, and their order, may be quite different, or they may vanish.", "With spin–orbit coupling a gap in r²SCAN+rVV10 is usually too narrow, so it needn't be nearer the real one than the gap without.", "r²SCAN+rVV10 can choose the wrong magnetic order, or give one to a crystal that really has none."], "caution": "The crystal's structure or ground state is in some doubt; see the notes after the results.", "structure": {"cell": {"a": 20.718, "b": 4.582, "c": 9.766, "beta": 99.81}, "sites": [["Cs", "2a", 0, 0, 0], ["Tl", "2c", 0, 0, 0.5], ["Tl", "4i", 0.3427, 0, 0.1611], ["U", "4i", 0.3228, 0, 0.6595], ["Te", "4i", 0.1718, 0, 0.568], ["Te", "4i", 0.1863, 0, 0.1296], ["Te", "4i", 0.4641, 0, 0.7103]], "relaxed_in": "r²SCAN+rVV10", "starting_structure": "a calculated one from the Alexandria database"}, "values": {"mean_charges_e": {"Cs": 0.74, "Tl": 0.47, "U": 1.75, "Te": -0.94}, "charges_of_unlike_sites_e": {"Te1": -0.98, "Te2": -0.98, "Te3": -0.87}, "mean_basin_volumes_Å3": {"Cs": 38.1, "Tl": 34.6, "U": 23.7, "Te": 44.6}}, "ground_state": {"method": "r²SCAN+rVV10", "program": "our DFT code", "energy_above_hull_meV_per_atom": 57, "magnetic_order": "antiferromagnetic"}, "notes_on_the_results": {"notes": ["The remaining notes are on the crystal's structure and ground state.", "In r²SCAN+rVV10, a gap as narrow as this crystal's is often half the real one, or less."]}, "run_times": {"this_property": ["Our DFT code, r²SCAN+rVV10 single point with Bader charges (12 atoms, 96 k-points, spin-polarised): 7.4 min on 16 vCPUs (Intel Xeon)."]}}